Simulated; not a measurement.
{"formula": "Na3CaMgCr3Si8O24", "space_group": "P2", "property": "electric field gradients and quadrupole couplings", "method": {"name": "r²SCAN+U (U = 1 eV on Cr)", "program": "dft", "known_error": "In our tests on 74 crystals, none a known magnet or with a U, 83 quadrupole couplings lay typically 10% from the measured ones, but small ones can be far off, and in four salts with nearly degenerate d orbitals Fe's Mössbauer splittings were mostly 1.6 to 3 times too large."}, "notes": ["The gradients are for atoms at rest. Vzz is the tensor's principal value of largest size. A coupling is the size of eQVzz/h, for the isotope's tabulated quadrupole moment Q (Stone, IAEA, INDC(NDS)-0833, 2021). A site's number counts its element's sites in the structure's order.", "The gradients are those of the magnetic state, whose order, uneven filling of the orbitals or slight distortion can give a site a gradient or an asymmetry that the structure's symmetry forbids. Where it makes a site's atoms differ, the largest is given. An NQR line leaves out the hyperfine field of that order, which would split it.", "The remaining notes are on the crystal's structure and ground state.", "In our tests on oxides, the gap in r²SCAN with a U missed measured ones by 0.5 eV on average, and was about as often too wide as too narrow.", "r²SCAN+U can choose the wrong magnetic order, or give one to a crystal that really has none."], "caution": "The crystal's structure or ground state is in some doubt; see the notes after the results.", "values": {"sites": {"Na1": {"Vzz_1e21_V_per_m2": 1.32, "asymmetry": 0.27, "Vzz_axis": "at 87° to its shortest bond (to O)", "isotope": "23Na", "quadrupole_coupling_size_MHz": 3.31, "highest_NQR_line_MHz": 1.68}, "Na2": {"Vzz_1e21_V_per_m2": 1.08, "asymmetry": 0.4, "Vzz_axis": "at 53° to its shortest bond (to O)", "isotope": "23Na", "quadrupole_coupling_size_MHz": 2.71, "highest_NQR_line_MHz": 1.39}, "Na3": {"Vzz_1e21_V_per_m2": 1.37, "asymmetry": 0.19, "Vzz_axis": "at 86° to its shortest bond (to O)", "isotope": "23Na", "quadrupole_coupling_size_MHz": 3.44, "highest_NQR_line_MHz": 1.73}, "Ca": {"Vzz_1e21_V_per_m2": 4.78, "asymmetry": 0.44, "isotope": "43Ca", "quadrupole_coupling_size_MHz": 4.72, "highest_NQR_line_MHz": 0.991}, "Mg": {"Vzz_1e21_V_per_m2": 0.41, "asymmetry": 0.38, "isotope": "25Mg", "quadrupole_coupling_size_MHz": 1.97, "highest_NQR_line_MHz": 0.577}, "Cr1": {"Vzz_1e21_V_per_m2": 0.25, "asymmetry": 0.69, "isotope": "53Cr", "quadrupole_coupling_size_MHz": 0.911, "highest_NQR_line_MHz": 0.49}, "Cr2": {"Vzz_1e21_V_per_m2": 1.49, "asymmetry": 0.1, "isotope": "53Cr", "quadrupole_coupling_size_MHz": 5.41, "highest_NQR_line_MHz": 2.71}, "Cr3": {"Vzz_1e21_V_per_m2": -1.62, "asymmetry": 0.02, "isotope": "53Cr", "quadrupole_coupling_size_MHz": 5.89, "highest_NQR_line_MHz": 2.95}, "Si1": {"Vzz_1e21_V_per_m2": -4.28, "asymmetry": 0.33}, "Si2": {"Vzz_1e21_V_per_m2": -2.59, "asymmetry": 0.25}, "Si3": {"Vzz_1e21_V_per_m2": -4.11, "asymmetry": 0.18}, "Si4": {"Vzz_1e21_V_per_m2": -3.21, "asymmetry": 0.25}, "O1": {"Vzz_1e21_V_per_m2": 8.81, "asymmetry": 0.15, "isotope": "17O", "quadrupole_coupling_size_MHz": 5.45, "highest_NQR_line_MHz": 1.63}, "O2": {"Vzz_1e21_V_per_m2": 8.28, "asymmetry": 0.32, "isotope": "17O", "quadrupole_coupling_size_MHz": 5.12, "highest_NQR_line_MHz": 1.51}, "O3": {"Vzz_1e21_V_per_m2": 7.51, "asymmetry": 0.14, "isotope": "17O", "quadrupole_coupling_size_MHz": 4.65, "highest_NQR_line_MHz": 1.39}, "O4": {"Vzz_1e21_V_per_m2": 4.97, "asymmetry": 0.05, "isotope": "17O", "quadrupole_coupling_size_MHz": 3.07, "highest_NQR_line_MHz": 0.922}, "O5": {"Vzz_1e21_V_per_m2": -6.06, "asymmetry": 0.74, "isotope": "17O", "quadrupole_coupling_size_MHz": 3.75, "highest_NQR_line_MHz": 1.03}, "O6": {"Vzz_1e21_V_per_m2": 6.04, "asymmetry": 0.59, "isotope": "17O", "quadrupole_coupling_size_MHz": 3.74, "highest_NQR_line_MHz": 1.06}, "O7": {"Vzz_1e21_V_per_m2": -5.93, "asymmetry": 0.71, "isotope": "17O", "quadrupole_coupling_size_MHz": 3.67, "highest_NQR_line_MHz": 1.02}, "O8": {"Vzz_1e21_V_per_m2": 5.64, "asymmetry": 0.6, "isotope": "17O", "quadrupole_coupling_size_MHz": 3.49, "highest_NQR_line_MHz": 0.988}, "O9": {"Vzz_1e21_V_per_m2": 7.32, "asymmetry": 0.16, "isotope": "17O", "quadrupole_coupling_size_MHz": 4.53, "highest_NQR_line_MHz": 1.35}, "O10": {"Vzz_1e21_V_per_m2": 7.38, "asymmetry": 0.15, "isotope": "17O", "quadrupole_coupling_size_MHz": 4.57, "highest_NQR_line_MHz": 1.36}, "O11": {"Vzz_1e21_V_per_m2": 8.54, "asymmetry": 0.15, "isotope": "17O", "quadrupole_coupling_size_MHz": 5.28, "highest_NQR_line_MHz": 1.58}, "O12": {"Vzz_1e21_V_per_m2": 8.35, "asymmetry": 0.16, "isotope": "17O", "quadrupole_coupling_size_MHz": 5.17, "highest_NQR_line_MHz": 1.54}}}, "structure": {"cell": {"a": 5.275, "b": 8.762, "c": 9.516, "beta": 104.82}, "sites": [["Na", "1a", 0, 0, 0], ["Na", "1b", 0, 0.0991, 0.5], ["Na", "1c", 0.5, 0.6044, 0], ["Ca", "1d", 0.5, 0.5026, 0.5], ["Mg", "1b", 0, 0.7149, 0.5], ["Cr", "1a", 0, 0.3962, 0], ["Cr", "1c", 0.5, 0.2081, 0], ["Cr", "1d", 0.5, 0.8952, 0.5], ["Si", "2e", 0.1905, 0.3927, 0.7105], ["Si", "2e", 0.1944, 0.7135, 0.2066], ["Si", "2e", 0.3075, 0.2072, 0.2899], ["Si", "2e", 0.3094, 0.8961, 0.7915], ["O", "2e", 0.0935, 0.7938, 0.85], ["O", "2e", 0.1028, 0.3166, 0.3519], ["O", "2e", 0.194, 0.5457, 0.1391], ["O", "2e", 0.2028, 0.5548, 0.6393], ["O", "2e", 0.226, 0.2224, 0.1131], ["O", "2e", 0.2351, 0.8882, 0.6157], ["O", "2e", 0.2724, 0.3803, 0.8874], ["O", "2e", 0.2851, 0.7204, 0.3836], ["O", "2e", 0.2995, 0.0439, 0.3602], ["O", "2e", 0.3044, 0.0619, 0.8617], ["O", "2e", 0.4036, 0.8151, 0.1431], ["O", "2e", 0.4033, 0.2887, 0.6484]], "relaxed_in": "r²SCAN+U (U = 1 eV on Cr)", "starting_structure": "a calculated one from the Materials Project"}, "ground_state": {"method": "r²SCAN+U", "program": "dft", "energy_above_hull_meV_per_atom": 1, "magnetic_order": "ferromagnetic", "kind_of_order_is_decided_in_this_method": false}, "notes_on_the_results": {"notes": ["The remaining notes are on the crystal's structure and ground state.", "The magnetic order is undecided, since the lowest states are too close to rank with confidence.", "The gap depends on the order: in r²SCAN+U and on the same k-points, another state, with opposed spins and no net moment, has a gap that is 0.15 eV wider."]}, "run_times": {"this_property": ["r²SCAN+U single point with electric field gradients (40 atoms, 112 k-points, spin-polarised): 2.1 min on 16 vCPUs (Intel Xeon)."]}}